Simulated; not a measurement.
{"material": "amorphous Nb₂Zr₂O₉ on 4H-SiC", "family": "amorphous insulators on GaN and silicon carbide", "design": {"channel": "4H-SiC", "host": "Zr", "guest": "Nb", "share": 0.5, "nitrogen": 0}, "what": "one periodic stack of amorphous Nb₂Zr₂O₉ and 4H-SiC(0001), with two interfaces", "formula": "Nb14Zr14C120H24O75Si120", "method": "Quenched from the melt with the learned potential PET-MAD, and partly relaxed in r²SCAN with the channel's inner planes held. The barriers use this stack's line-up, HSE06 edges for the channel, and dielectric-dependent PBE0 edges for the vibrating glass. The channel is two mirrored halves, whose backs are capped with hydrogen and face each other across a gap.", "check_against_measurements": {"summary": "Barriers for holes were compared with 18 photoemission values from three groups, mostly of simple oxides on GaN. A change of insulator within one group's values was 0.63 eV off, against 1.03 eV for predicting no change, but among the metal oxides alone it was hardly better than predicting no change. Barriers for electrons failed the same check (1.6 eV off, no better than no change), and oxynitrides, the interface's own dipole and the other properties are unchecked.", "properties": {"barrier for holes": {"bar": "missed, with an error in a change of 0.63 eV, where 0.5 was allowed and predicting no change gives 1.03", "least_change_taken_as_resolved": "0.65 eV"}}, "failed": {"barrier for electrons": "an error in a change of 1.63 eV, against a bar of 0.50 and 1.60 for predicting no change"}}, "known_limit": "Against 12 measured cases on GaN and SiC, ten of this method's conduction edges were within about 0.8 eV, as often high as low. MgO's was about 3 eV too low, and that of an oxide of Al and Ti 1.5 eV too high. So a change in the barrier for electrons between insulators was no better than predicting none.", "caveats": ["By our own rule, a cell is partly crystallised if its cations' strongest Bragg peak is over half a perfect crystal's. Glassy ones have 0.15 to 0.4 of it, and some lie between.", "The hybrid's gaps of these glasses can miss those of real films by about 2 eV either way. Silica's is 9.9 eV against a measured 8.9 (Afanas'ev and Stesmans, 2000), and MgO's barriers on GaN are 2.3 eV for holes and 0.1 for electrons, against a measured 1.2 and 2.8 (Supardan and colleagues, 2019)."], "quench_ps": 14.1, "partly_crystallised": false, "strongest_bragg_peak_of_the_cations": 0.408, "barriers_ev": {"electrons": -0.318, "holes": 2.524}, "r2scan_gap_at_one_k_point_ev": 1.726, "largest_force_left_ev_angstrom": 0.137, "structure_from_learned_potential": {"lattice_angstrom": [[9.228, 5.328, 0.0], [-9.228, 5.328, 0.0], [0.0, 0.0, 43.72]], "sites_fractional": [["Si", 0.0001, 0.4992, 0.6268], ["Si", 0.1673, 0.8318, 0.6269], ["Si", 0.9971, 0.9932, 0.6277], ["Si", 0.1623, 0.329, 0.6245], ["Si", 0.3348, 0.6654, 0.627], ["Si", 0.3307, 0.1642, 0.6276], ["Si", 0.4924, 0.4931, 0.6281], ["Si", 0.6662, 0.83, 0.6275], ["Si", 0.5012, 0.996, 0.6283], ["Si", 0.67, 0.3314, 0.6279], ["Si", 0.83, 0.6645, 0.6275], ["Si", 0.8328, 0.1666, 0.6266], ["C", 0.1674, 0.665, 0.6131], ["C", 0.3352, 0.9996, 0.6133], ["C", 0.1637, 0.1612, 0.6121], ["C", 0.3308, 0.4975, 0.612], ["C", 0.5013, 0.8314, 0.6124], ["C", 0.5003, 0.3303, 0.614], ["C", 0.662, 0.6619, 0.6134], ["C", 0.8325, 0.998, 0.6136], ["C", 0.6653, 0.1639, 0.6128], ["C", 0.8332, 0.4999, 0.613], ["C", 0.998, 0.8288, 0.6124], ["C", 0.9976, 0.3323, 0.6116], ["Si", 0.1667, 0.6663, 0.5696], ["Si", 0.334, 0.0004, 0.5698], ["Si", 0.166, 0.1651, 0.5692], ["Si", 0.3334, 0.5001, 0.5692], ["Si", 0.5005, 0.8332, 0.5695], ["Si", 0.5002, 0.3327, 0.57], ["Si", 0.6654, 0.6656, 0.5698], ["Si", 0.8331, 0.9996, 0.5697], ["Si", 0.666, 0.166, 0.5696], ["Si", 0.8332, 0.5002, 0.5696], ["Si", 0.9995, 0.8324, 0.5695], ["Si", 0.9993, 0.3333, 0.5689], ["C", 0.1667, 0.5, 0.5549], ["C", 0.3333, 0.8333, 0.5549], ["C", 0.1667, 1.0, 0.5549], ["C", 0.3333, 0.3333, 0.5549], ["C", 0.5, 0.6667, 0.5549], ["C", 0.5, 0.1667, 0.5549], ["C", 0.6667, 0.5, 0.5549], ["C", 0.8333, 0.8333, 0.5549], ["C", 0.6667, 1.0, 0.5549], ["C", 0.8333, 0.3333, 0.5549], ["C", 0.0, 0.6667, 0.5549], ["C", 0.0, 0.1667, 0.5549], ["Si", 0.1667, 0.5, 0.5116], ["Si", 0.3333, 0.8333, 0.5116], ["Si", 0.1667, 1.0, 0.5116], ["Si", 0.3333, 0.3333, 0.5116], ["Si", 0.5, 0.6667, 0.5116], ["Si", 0.5, 0.1667, 0.5116], ["Si", 0.6667, 0.5, 0.5116], ["Si", 0.8333, 0.8333, 0.5116], ["Si", 0.6667, 1.0, 0.5116], ["Si", 0.8333, 0.3333, 0.5116], ["Si", 0.0, 0.6667, 0.5116], ["Si", 0.0, 0.1667, 0.5116], ["C", 0.1667, 0.6667, 0.4972], ["C", 0.3333, 0.0, 0.4972], ["C", 0.1667, 0.1667, 0.4972], ["C", 0.3333, 0.5, 0.4972], ["C", 0.5, 0.8333, 0.4972], ["C", 0.5, 0.3333, 0.4972], ["C", 0.6667, 0.6667, 0.4972], ["C", 0.8333, 0.0, 0.4972], ["C", 0.6667, 0.1667, 0.4972], ["C", 0.8333, 0.5, 0.4972], ["C", 0.0, 0.8333, 0.4972], ["C", 0.0, 0.3333, 0.4972], ["Si", 0.1667, 0.6667, 0.454], ["Si", 0.3333, 0.0, 0.454], ["Si", 0.1667, 0.1667, 0.454], ["Si", 0.3333, 0.5, 0.454], ["Si", 0.5, 0.8333, 0.454], ["Si", 0.5, 0.3333, 0.454], ["Si", 0.6667, 0.6667, 0.454], ["Si", 0.8333, 0.0, 0.454], ["Si", 0.6667, 0.1667, 0.454], ["Si", 0.8333, 0.5, 0.454], ["Si", 0.0, 0.8333, 0.454], ["Si", 0.0, 0.3333, 0.454], ["C", 1.0, 0.5, 0.4398], ["C", 0.1667, 0.8333, 0.4398], ["C", 0.0, 0.0, 0.4398], ["C", 0.1667, 0.3333, 0.4398], ["C", 0.3333, 0.6667, 0.4398], ["C", 0.3333, 0.1667, 0.4398], ["C", 0.5, 0.5, 0.4398], ["C", 0.6667, 0.8333, 0.4398], ["C", 0.5, 1.0, 0.4398], ["C", 0.6667, 0.3333, 0.4398], ["C", 0.8333, 0.6667, 0.4398], ["C", 0.8333, 0.1667, 0.4398], ["Si", 1.0, 0.5, 0.3964], ["Si", 0.1667, 0.8333, 0.3964], ["Si", 0.0, 0.0, 0.3964], ["Si", 0.1667, 0.3333, 0.3964], ["Si", 0.3333, 0.6667, 0.3964], ["Si", 0.3333, 0.1667, 0.3964], ["Si", 0.5, 0.5, 0.3964], ["Si", 0.6667, 0.8333, 0.3964], ["Si", 0.5, 1.0, 0.3964], ["Si", 0.6667, 0.3333, 0.3964], ["Si", 0.8333, 0.6667, 0.3964], ["Si", 0.8333, 0.1667, 0.3964], ["C", 0.1667, 0.6667, 0.382], ["C", 0.3333, 0.0, 0.382], ["C", 0.1667, 0.1667, 0.382], ["C", 0.3333, 0.5, 0.382], ["C", 0.5, 0.8333, 0.382], ["C", 0.5, 0.3333, 0.382], ["C", 0.6667, 0.6667, 0.382], ["C", 0.8333, 0.0, 0.382], ["C", 0.6667, 0.1667, 0.382], ["C", 0.8333, 0.5, 0.382], ["C", 0.0, 0.8333, 0.382], ["C", 0.0, 0.3333, 0.382], ["H", 0.1667, 0.6667, 0.3575], ["H", 0.3333, 0.0, 0.3575], ["H", 0.1667, 0.1667, 0.3575], ["H", 0.3333, 0.5, 0.3575], ["H", 0.5, 0.8333, 0.3575], ["H", 0.5, 0.3333, 0.3575], ["H", 0.6667, 0.6667, 0.3575], ["H", 0.8333, 0.0, 0.3575], ["H", 0.6667, 0.1667, 0.3575], ["H", 0.8333, 0.5, 0.3575], ["H", 0.0, 0.8333, 0.3575], ["H", 0.0, 0.3333, 0.3575], ["Si", 0.0052, 0.5059, 0.0007], ["Si", 0.1674, 0.8374, 0.9993], ["Si", 0.0027, 0.0047, 0.9993], ["Si", 0.1694, 0.3381, 0.9998], ["Si", 0.3378, 0.675, 0.9996], ["Si", 0.3351, 0.1737, 0.9996], ["Si", 0.5024, 0.5071, 0.9995], ["Si", 0.6675, 0.8377, 0.001], ["Si", 0.5064, 0.0101, 0.9984], ["Si", 0.6712, 0.3402, 0.0021], ["Si", 0.836, 0.6708, 0.0014], ["Si", 0.8367, 0.1757, 0.9986], ["C", 0.1707, 0.6731, 0.0144], ["C", 0.3361, 0.0052, 0.0128], ["C", 0.1677, 0.1709, 0.0143], ["C", 0.3355, 0.5057, 0.0139], ["C", 0.5026, 0.8413, 0.0143], ["C", 0.5023, 0.34, 0.0142], ["C", 0.668, 0.6705, 0.0147], ["C", 0.8357, 0.0064, 0.0131], ["C", 0.6704, 0.1719, 0.0147], ["C", 0.8381, 0.5056, 0.0151], ["C", 0.0028, 0.8385, 0.0146], ["C", 0.0031, 0.3373, 0.0144], ["Si", 0.1675, 0.6679, 0.0574], ["Si", 0.3339, 0.0008, 0.0568], ["Si", 0.1666, 0.1672, 0.0574], ["Si", 0.3336, 0.5009, 0.0573], ["Si", 0.5002, 0.835, 0.0574], ["Si", 0.5, 0.3345, 0.0575], ["Si", 0.6665, 0.6669, 0.0577], ["Si", 0.8339, 0.0015, 0.057], ["Si", 0.6673, 0.1669, 0.0576], ["Si", 0.8343, 0.5009, 0.058], ["Si", 0.0008, 0.8344, 0.0576], ["Si", 0.0004, 0.3336, 0.0574], ["C", 0.1667, 0.5, 0.0719], ["C", 0.3333, 0.8333, 0.0719], ["C", 0.1667, 1.0, 0.0719], ["C", 0.3333, 0.3333, 0.0719], ["C", 0.5, 0.6667, 0.0719], ["C", 0.5, 0.1667, 0.0719], ["C", 0.6667, 0.5, 0.0719], ["C", 0.8333, 0.8333, 0.0719], ["C", 0.6667, 1.0, 0.0719], ["C", 0.8333, 0.3333, 0.0719], ["C", 0.0, 0.6667, 0.0719], ["C", 0.0, 0.1667, 0.0719], ["Si", 0.1667, 0.5, 0.1152], ["Si", 0.3333, 0.8333, 0.1152], ["Si", 0.1667, 1.0, 0.1152], ["Si", 0.3333, 0.3333, 0.1152], ["Si", 0.5, 0.6667, 0.1152], ["Si", 0.5, 0.1667, 0.1152], ["Si", 0.6667, 0.5, 0.1152], ["Si", 0.8333, 0.8333, 0.1152], ["Si", 0.6667, 1.0, 0.1152], ["Si", 0.8333, 0.3333, 0.1152], ["Si", 0.0, 0.6667, 0.1152], ["Si", 0.0, 0.1667, 0.1152], ["C", 0.1667, 0.6667, 0.1296], ["C", 0.3333, 0.0, 0.1296], ["C", 0.1667, 0.1667, 0.1296], ["C", 0.3333, 0.5, 0.1296], ["C", 0.5, 0.8333, 0.1296], ["C", 0.5, 0.3333, 0.1296], ["C", 0.6667, 0.6667, 0.1296], ["C", 0.8333, 0.0, 0.1296], ["C", 0.6667, 0.1667, 0.1296], ["C", 0.8333, 0.5, 0.1296], ["C", 0.0, 0.8333, 0.1296], ["C", 0.0, 0.3333, 0.1296], ["Si", 0.1667, 0.6667, 0.1728], ["Si", 0.3333, 0.0, 0.1728], ["Si", 0.1667, 0.1667, 0.1728], ["Si", 0.3333, 0.5, 0.1728], ["Si", 0.5, 0.8333, 0.1728], ["Si", 0.5, 0.3333, 0.1728], ["Si", 0.6667, 0.6667, 0.1728], ["Si", 0.8333, 0.0, 0.1728], ["Si", 0.6667, 0.1667, 0.1728], ["Si", 0.8333, 0.5, 0.1728], ["Si", 0.0, 0.8333, 0.1728], ["Si", 0.0, 0.3333, 0.1728], ["C", 1.0, 0.5, 0.187], ["C", 0.1667, 0.8333, 0.187], ["C", 0.0, 0.0, 0.187], ["C", 0.1667, 0.3333, 0.187], ["C", 0.3333, 0.6667, 0.187], ["C", 0.3333, 0.1667, 0.187], ["C", 0.5, 0.5, 0.187], ["C", 0.6667, 0.8333, 0.187], ["C", 0.5, 1.0, 0.187], ["C", 0.6667, 0.3333, 0.187], ["C", 0.8333, 0.6667, 0.187], ["C", 0.8333, 0.1667, 0.187], ["Si", 1.0, 0.5, 0.2304], ["Si", 0.1667, 0.8333, 0.2304], ["Si", 0.0, 0.0, 0.2304], ["Si", 0.1667, 0.3333, 0.2304], ["Si", 0.3333, 0.6667, 0.2304], ["Si", 0.3333, 0.1667, 0.2304], ["Si", 0.5, 0.5, 0.2304], ["Si", 0.6667, 0.8333, 0.2304], ["Si", 0.5, 1.0, 0.2304], ["Si", 0.6667, 0.3333, 0.2304], ["Si", 0.8333, 0.6667, 0.2304], ["Si", 0.8333, 0.1667, 0.2304], ["C", 0.1667, 0.6667, 0.2448], ["C", 0.3333, 0.0, 0.2448], ["C", 0.1667, 0.1667, 0.2448], ["C", 0.3333, 0.5, 0.2448], ["C", 0.5, 0.8333, 0.2448], ["C", 0.5, 0.3333, 0.2448], ["C", 0.6667, 0.6667, 0.2448], ["C", 0.8333, 0.0, 0.2448], ["C", 0.6667, 0.1667, 0.2448], ["C", 0.8333, 0.5, 0.2448], ["C", 0.0, 0.8333, 0.2448], ["C", 0.0, 0.3333, 0.2448], ["H", 0.1667, 0.6667, 0.2693], ["H", 0.3333, 0.0, 0.2693], ["H", 0.1667, 0.1667, 0.2693], ["H", 0.3333, 0.5, 0.2693], ["H", 0.5, 0.8333, 0.2693], ["H", 0.5, 0.3333, 0.2693], ["H", 0.6667, 0.6667, 0.2693], ["H", 0.8333, 0.0, 0.2693], ["H", 0.6667, 0.1667, 0.2693], ["H", 0.8333, 0.5, 0.2693], ["H", 0.0, 0.8333, 0.2693], ["H", 0.0, 0.3333, 0.2693], ["O", 0.3033, 0.9874, 0.7245], ["Zr", 0.1768, 0.0346, 0.8039], ["Nb", 0.5503, 0.6942, 0.9305], ["O", 0.678, 0.3401, 0.965], ["O", 0.9914, 0.8073, 0.7152], ["O", 0.6686, 0.8245, 0.6659], ["Zr", 0.1895, 0.5428, 0.7472], ["O", 0.6543, 0.7169, 0.7908], ["O", 0.8974, 0.583, 0.7905], ["O", 0.6182, 0.0763, 0.8962], ["O", 0.083, 0.1449, 0.8268], ["O", 0.9921, 0.4891, 0.6645], ["O", 0.6974, 0.3334, 0.6651], ["O", 0.5262, 0.2573, 0.9148], ["Zr", 0.4205, 0.1155, 0.8793], ["O", 0.1713, 0.3397, 0.9616], ["O", 0.7854, 0.7664, 0.8451], ["O", 0.3328, 0.1281, 0.8395], ["Zr", 0.4942, 0.8189, 0.6927], ["O", 0.102, 0.2982, 0.7629], ["Nb", 0.7892, 0.7726, 0.6988], ["O", 0.159, 0.7417, 0.7617], ["Nb", 0.1058, 0.1831, 0.8703], ["O", 0.4685, 0.8516, 0.7891], ["O", 0.8378, 0.6745, 0.9642], ["O", 0.8378, 0.1857, 0.664], ["O", 0.5868, 0.7039, 0.7175], ["O", 0.6975, 0.9905, 0.8374], ["Nb", 0.5773, 0.8122, 0.8145], ["O", 0.8842, 0.5914, 0.8477], ["O", 0.3117, 0.9249, 0.8979], ["O", 0.8503, 0.9495, 0.7181], ["O", 0.9912, 0.9713, 0.6649], ["O", 0.8826, 0.3296, 0.837], ["O", 0.3476, 0.735, 0.7291], ["O", 0.1618, 0.8309, 0.9615], ["O", 0.3723, 0.531, 0.7717], ["O", 0.0102, 0.9796, 0.8839], ["O", 0.1634, 0.3423, 0.9041], ["O", 0.4405, 0.5165, 0.9055], ["Nb", 0.3528, 0.9013, 0.7541], ["Nb", 0.7452, 0.1506, 0.8615], ["O", 0.3337, 0.1934, 0.9629], ["Zr", 0.2623, 0.7737, 0.9289], ["O", 0.1526, 0.1608, 0.7141], ["Nb", 0.9566, 0.7943, 0.8632], ["Zr", 0.9247, 0.8261, 0.9335], ["O", 0.1592, 0.3218, 0.6615], ["O", 0.2387, 0.3888, 0.8483], ["O", 0.7189, 0.3111, 0.7236], ["O", 0.8888, 0.2195, 0.7214], ["Zr", 0.16, 0.9821, 0.692], ["O", 0.8407, 0.1986, 0.9608], ["Zr", 0.2262, 0.367, 0.8011], ["Nb", 0.8513, 0.3368, 0.6899], ["O", 0.5918, 0.1827, 0.8462], ["Zr", 0.3304, 0.3254, 0.931], ["O", 0.5089, 0.9797, 0.6655], ["Nb", 0.2943, 0.3405, 0.6918], ["Nb", 0.9785, 0.1064, 0.7455], ["O", 0.3227, 0.2546, 0.7912], ["Zr", 0.9473, 0.6424, 0.745], ["O", 0.1502, 0.5985, 0.8519], ["Nb", 0.7138, 0.1608, 0.7489], ["O", 0.6551, 0.8235, 0.9639], ["O", 0.5807, 0.4236, 0.8356], ["O", 0.3117, 0.1646, 0.6655], ["O", 0.091, 0.8605, 0.8321], ["O", 0.0173, 0.5072, 0.9637], ["O", 0.2467, 0.459, 0.713], ["O", 0.6544, 0.2168, 0.7833], ["Zr", 0.0161, 0.3734, 0.932], ["O", 0.4488, 0.3859, 0.7247], ["O", 0.5562, 0.9911, 0.7327], ["O", 0.3514, 0.6766, 0.6643], ["O", 0.9996, 0.7415, 0.9027], ["O", 0.1193, 0.5024, 0.794], ["O", 0.8299, 0.3277, 0.9106], ["O", 0.1748, 0.844, 0.6638], ["O", 0.3516, 0.0242, 0.7862], ["Zr", 0.7295, 0.5927, 0.8152], ["O", 0.73, 0.7588, 0.9123], ["O", 0.3519, 0.6916, 0.9622], ["O", 0.6017, 0.4525, 0.7783], ["O", 0.2729, 0.1896, 0.894], ["O", 0.1602, 0.5755, 0.9107], ["O", 0.7508, 0.6235, 0.7325], ["O", 0.9254, 0.1714, 0.8785], ["O", 0.0358, 0.9958, 0.7693], ["O", 0.4601, 0.4686, 0.665], ["Nb", 0.6561, 0.2087, 0.9337], ["O", 0.0016, 0.9966, 0.9619], ["O", 0.524, 0.0334, 0.9607], ["Zr", 0.2975, 0.5608, 0.8776], ["Zr", 0.509, 0.2514, 0.8078], ["O", 0.8131, 0.6681, 0.6651], ["O", 0.9983, 0.5063, 0.7259], ["O", 0.4948, 0.5147, 0.9613], ["Nb", 0.5404, 0.5414, 0.7489], ["Nb", 0.9988, 0.5189, 0.8254], ["O", 0.4435, 0.7564, 0.9067], ["O", 0.8172, 0.0778, 0.7705], ["O", 0.4521, 0.684, 0.8428]]}, "structure_after_r2scan": {"lattice_angstrom": [[9.228, 5.328, 0.0], [-9.228, 5.328, 0.0], [0.0, 0.0, 43.72]], "sites_fractional": [["Si", 0.9989, 0.4971, 0.6266], ["Si", 0.166, 0.8302, 0.6265], ["Si", 0.9967, 0.9922, 0.6272], ["Si", 0.1619, 0.328, 0.6242], ["Si", 0.3335, 0.6636, 0.6267], ["Si", 0.3297, 0.1627, 0.6274], ["Si", 0.4918, 0.4915, 0.6277], ["Si", 0.6653, 0.8285, 0.6273], ["Si", 0.5001, 0.994, 0.6281], ["Si", 0.669, 0.3296, 0.6275], ["Si", 0.829, 0.663, 0.6271], ["Si", 0.832, 0.1648, 0.6262], ["C", 0.1662, 0.6634, 0.6131], ["C", 0.3343, 0.9983, 0.6133], ["C", 0.1633, 0.1606, 0.6121], ["C", 0.3303, 0.4963, 0.6119], ["C", 0.5003, 0.8298, 0.6123], ["C", 0.4997, 0.3289, 0.614], ["C", 0.6612, 0.6605, 0.6133], ["C", 0.8317, 0.9966, 0.6135], ["C", 0.6643, 0.1621, 0.6127], ["C", 0.8324, 0.4986, 0.6129], ["C", 0.9972, 0.8274, 0.6122], ["C", 0.9972, 0.3309, 0.6116], ["Si", 0.1664, 0.6659, 0.5695], ["Si", 0.334, 0.0002, 0.5698], ["Si", 0.1659, 0.1649, 0.5691], ["Si", 0.3333, 0.4999, 0.5691], ["Si", 0.5004, 0.8329, 0.5694], ["Si", 0.5001, 0.3323, 0.5699], ["Si", 0.6651, 0.6653, 0.5697], ["Si", 0.8329, 0.9993, 0.5696], ["Si", 0.6657, 0.1656, 0.5695], ["Si", 0.8332, 0.5001, 0.5695], ["Si", 0.9994, 0.8321, 0.5693], ["Si", 0.9993, 0.3331, 0.5688], ["C", 0.1667, 0.5, 0.5549], ["C", 0.3333, 0.8333, 0.5549], ["C", 0.1667, 1.0, 0.5549], ["C", 0.3333, 0.3333, 0.5549], ["C", 0.5, 0.6667, 0.5549], ["C", 0.5, 0.1667, 0.5549], ["C", 0.6667, 0.5, 0.5549], ["C", 0.8333, 0.8333, 0.5549], ["C", 0.6667, 1.0, 0.5549], ["C", 0.8333, 0.3333, 0.5549], ["C", 0.0, 0.6667, 0.5549], ["C", 0.0, 0.1667, 0.5549], ["Si", 0.1667, 0.5, 0.5116], ["Si", 0.3333, 0.8333, 0.5116], ["Si", 0.1667, 1.0, 0.5116], ["Si", 0.3333, 0.3333, 0.5116], ["Si", 0.5, 0.6667, 0.5116], ["Si", 0.5, 0.1667, 0.5116], ["Si", 0.6667, 0.5, 0.5116], ["Si", 0.8333, 0.8333, 0.5116], ["Si", 0.6667, 1.0, 0.5116], ["Si", 0.8333, 0.3333, 0.5116], ["Si", 0.0, 0.6667, 0.5116], ["Si", 0.0, 0.1667, 0.5116], ["C", 0.1667, 0.6667, 0.4972], ["C", 0.3333, 0.0, 0.4972], ["C", 0.1667, 0.1667, 0.4972], ["C", 0.3333, 0.5, 0.4972], ["C", 0.5, 0.8333, 0.4972], ["C", 0.5, 0.3333, 0.4972], ["C", 0.6667, 0.6667, 0.4972], ["C", 0.8333, 0.0, 0.4972], ["C", 0.6667, 0.1667, 0.4972], ["C", 0.8333, 0.5, 0.4972], ["C", 0.0, 0.8333, 0.4972], ["C", 0.0, 0.3333, 0.4972], ["Si", 0.1667, 0.6667, 0.454], ["Si", 0.3333, 0.0, 0.454], ["Si", 0.1667, 0.1667, 0.454], ["Si", 0.3333, 0.5, 0.454], ["Si", 0.5, 0.8333, 0.454], ["Si", 0.5, 0.3333, 0.454], ["Si", 0.6667, 0.6667, 0.454], ["Si", 0.8333, 0.0, 0.454], ["Si", 0.6667, 0.1667, 0.454], ["Si", 0.8333, 0.5, 0.454], ["Si", 0.0, 0.8333, 0.454], ["Si", 0.0, 0.3333, 0.454], ["C", 1.0, 0.5, 0.4398], ["C", 0.1667, 0.8333, 0.4398], ["C", 0.0, 0.0, 0.4398], ["C", 0.1667, 0.3333, 0.4398], ["C", 0.3333, 0.6667, 0.4398], ["C", 0.3333, 0.1667, 0.4398], ["C", 0.5, 0.5, 0.4398], ["C", 0.6667, 0.8333, 0.4398], ["C", 0.5, 1.0, 0.4398], ["C", 0.6667, 0.3333, 0.4398], ["C", 0.8333, 0.6667, 0.4398], ["C", 0.8333, 0.1667, 0.4398], ["Si", 1.0, 0.5, 0.3964], ["Si", 0.1667, 0.8333, 0.3964], ["Si", 0.0, 0.0, 0.3964], ["Si", 0.1667, 0.3333, 0.3964], ["Si", 0.3333, 0.6667, 0.3964], ["Si", 0.3333, 0.1667, 0.3964], ["Si", 0.5, 0.5, 0.3964], ["Si", 0.6667, 0.8333, 0.3964], ["Si", 0.5, 1.0, 0.3964], ["Si", 0.6667, 0.3333, 0.3964], ["Si", 0.8333, 0.6667, 0.3964], ["Si", 0.8333, 0.1667, 0.3964], ["C", 0.1667, 0.6667, 0.382], ["C", 0.3333, 0.0, 0.382], ["C", 0.1667, 0.1667, 0.382], ["C", 0.3333, 0.5, 0.382], ["C", 0.5, 0.8333, 0.382], ["C", 0.5, 0.3333, 0.382], ["C", 0.6667, 0.6667, 0.382], ["C", 0.8333, 0.0, 0.382], ["C", 0.6667, 0.1667, 0.382], ["C", 0.8333, 0.5, 0.382], ["C", 0.0, 0.8333, 0.382], ["C", 0.0, 0.3333, 0.382], ["H", 0.1667, 0.6667, 0.3575], ["H", 0.3333, 0.0, 0.3575], ["H", 0.1667, 0.1667, 0.3575], ["H", 0.3333, 0.5, 0.3575], ["H", 0.5, 0.8333, 0.3575], ["H", 0.5, 0.3333, 0.3575], ["H", 0.6667, 0.6667, 0.3575], ["H", 0.8333, 0.0, 0.3575], ["H", 0.6667, 0.1667, 0.3575], ["H", 0.8333, 0.5, 0.3575], ["H", 0.0, 0.8333, 0.3575], ["H", 0.0, 0.3333, 0.3575], ["Si", 0.0044, 0.5049, 0.0004], ["Si", 0.1674, 0.8362, 0.9996], ["Si", 0.0008, 0.0023, 0.999], ["Si", 0.1676, 0.3359, 1.0], ["Si", 0.3367, 0.6732, 0.9994], ["Si", 0.3338, 0.1716, 0.9997], ["Si", 0.5003, 0.5046, 0.9995], ["Si", 0.6665, 0.8356, 0.0007], ["Si", 0.5052, 0.008, 0.9988], ["Si", 0.6698, 0.3386, 0.0017], ["Si", 0.8344, 0.6693, 0.0011], ["Si", 0.8349, 0.1732, 0.999], ["C", 0.17, 0.6713, 0.0142], ["C", 0.3356, 0.0042, 0.0129], ["C", 0.1663, 0.1688, 0.0141], ["C", 0.334, 0.5041, 0.0137], ["C", 0.5018, 0.8393, 0.014], ["C", 0.5014, 0.3382, 0.014], ["C", 0.6669, 0.6687, 0.0145], ["C", 0.8344, 0.0044, 0.013], ["C", 0.6691, 0.1709, 0.0147], ["C", 0.837, 0.5043, 0.0146], ["C", 0.0017, 0.8368, 0.0143], ["C", 0.0019, 0.3363, 0.0142], ["Si", 0.1674, 0.6674, 0.0574], ["Si", 0.3338, 0.0006, 0.0569], ["Si", 0.1661, 0.1666, 0.0573], ["Si", 0.3333, 0.5007, 0.0573], ["Si", 0.5, 0.8346, 0.0573], ["Si", 0.5, 0.3343, 0.0574], ["Si", 0.6662, 0.6665, 0.0577], ["Si", 0.8335, 0.001, 0.057], ["Si", 0.667, 0.1668, 0.0576], ["Si", 0.8343, 0.5007, 0.0578], ["Si", 0.0005, 0.8341, 0.0574], ["Si", 0.0002, 0.3334, 0.0574], ["C", 0.1667, 0.5, 0.0719], ["C", 0.3333, 0.8333, 0.0719], ["C", 0.1667, 1.0, 0.0719], ["C", 0.3333, 0.3333, 0.0719], ["C", 0.5, 0.6667, 0.0719], ["C", 0.5, 0.1667, 0.0719], ["C", 0.6667, 0.5, 0.0719], ["C", 0.8333, 0.8333, 0.0719], ["C", 0.6667, 1.0, 0.0719], ["C", 0.8333, 0.3333, 0.0719], ["C", 0.0, 0.6667, 0.0719], ["C", 0.0, 0.1667, 0.0719], ["Si", 0.1667, 0.5, 0.1152], ["Si", 0.3333, 0.8333, 0.1152], ["Si", 0.1667, 1.0, 0.1152], ["Si", 0.3333, 0.3333, 0.1152], ["Si", 0.5, 0.6667, 0.1152], ["Si", 0.5, 0.1667, 0.1152], ["Si", 0.6667, 0.5, 0.1152], ["Si", 0.8333, 0.8333, 0.1152], ["Si", 0.6667, 1.0, 0.1152], ["Si", 0.8333, 0.3333, 0.1152], ["Si", 0.0, 0.6667, 0.1152], ["Si", 0.0, 0.1667, 0.1152], ["C", 0.1667, 0.6667, 0.1296], ["C", 0.3333, 0.0, 0.1296], ["C", 0.1667, 0.1667, 0.1296], ["C", 0.3333, 0.5, 0.1296], ["C", 0.5, 0.8333, 0.1296], ["C", 0.5, 0.3333, 0.1296], ["C", 0.6667, 0.6667, 0.1296], ["C", 0.8333, 0.0, 0.1296], ["C", 0.6667, 0.1667, 0.1296], ["C", 0.8333, 0.5, 0.1296], ["C", 0.0, 0.8333, 0.1296], ["C", 0.0, 0.3333, 0.1296], ["Si", 0.1667, 0.6667, 0.1728], ["Si", 0.3333, 0.0, 0.1728], ["Si", 0.1667, 0.1667, 0.1728], ["Si", 0.3333, 0.5, 0.1728], ["Si", 0.5, 0.8333, 0.1728], ["Si", 0.5, 0.3333, 0.1728], ["Si", 0.6667, 0.6667, 0.1728], ["Si", 0.8333, 0.0, 0.1728], ["Si", 0.6667, 0.1667, 0.1728], ["Si", 0.8333, 0.5, 0.1728], ["Si", 0.0, 0.8333, 0.1728], ["Si", 0.0, 0.3333, 0.1728], ["C", 1.0, 0.5, 0.187], ["C", 0.1667, 0.8333, 0.187], ["C", 0.0, 0.0, 0.187], ["C", 0.1667, 0.3333, 0.187], ["C", 0.3333, 0.6667, 0.187], ["C", 0.3333, 0.1667, 0.187], ["C", 0.5, 0.5, 0.187], ["C", 0.6667, 0.8333, 0.187], ["C", 0.5, 1.0, 0.187], ["C", 0.6667, 0.3333, 0.187], ["C", 0.8333, 0.6667, 0.187], ["C", 0.8333, 0.1667, 0.187], ["Si", 1.0, 0.5, 0.2304], ["Si", 0.1667, 0.8333, 0.2304], ["Si", 0.0, 0.0, 0.2304], ["Si", 0.1667, 0.3333, 0.2304], ["Si", 0.3333, 0.6667, 0.2304], ["Si", 0.3333, 0.1667, 0.2304], ["Si", 0.5, 0.5, 0.2304], ["Si", 0.6667, 0.8333, 0.2304], ["Si", 0.5, 1.0, 0.2304], ["Si", 0.6667, 0.3333, 0.2304], ["Si", 0.8333, 0.6667, 0.2304], ["Si", 0.8333, 0.1667, 0.2304], ["C", 0.1667, 0.6667, 0.2448], ["C", 0.3333, 0.0, 0.2448], ["C", 0.1667, 0.1667, 0.2448], ["C", 0.3333, 0.5, 0.2448], ["C", 0.5, 0.8333, 0.2448], ["C", 0.5, 0.3333, 0.2448], ["C", 0.6667, 0.6667, 0.2448], ["C", 0.8333, 0.0, 0.2448], ["C", 0.6667, 0.1667, 0.2448], ["C", 0.8333, 0.5, 0.2448], ["C", 0.0, 0.8333, 0.2448], ["C", 0.0, 0.3333, 0.2448], ["H", 0.1667, 0.6667, 0.2693], ["H", 0.3333, 0.0, 0.2693], ["H", 0.1667, 0.1667, 0.2693], ["H", 0.3333, 0.5, 0.2693], ["H", 0.5, 0.8333, 0.2693], ["H", 0.5, 0.3333, 0.2693], ["H", 0.6667, 0.6667, 0.2693], ["H", 0.8333, 0.0, 0.2693], ["H", 0.6667, 0.1667, 0.2693], ["H", 0.8333, 0.5, 0.2693], ["H", 0.0, 0.8333, 0.2693], ["H", 0.0, 0.3333, 0.2693], ["O", 0.298, 0.9777, 0.7241], ["Zr", 0.1724, 0.0246, 0.8043], ["Nb", 0.5306, 0.6866, 0.9316], ["O", 0.6763, 0.3373, 0.9643], ["O", 0.9868, 0.7999, 0.7145], ["O", 0.6659, 0.8214, 0.6659], ["Zr", 0.1857, 0.5347, 0.7469], ["O", 0.6484, 0.7091, 0.7909], ["O", 0.8931, 0.575, 0.7904], ["O", 0.6034, 0.0633, 0.896], ["O", 0.0798, 0.1344, 0.8268], ["O", 0.9894, 0.4846, 0.6644], ["O", 0.6958, 0.3308, 0.6648], ["O", 0.5202, 0.2472, 0.9145], ["Zr", 0.4111, 0.1033, 0.8796], ["O", 0.1666, 0.3348, 0.9617], ["O", 0.7831, 0.7606, 0.8448], ["O", 0.3285, 0.117, 0.8393], ["Zr", 0.4899, 0.8139, 0.6922], ["O", 0.101, 0.2905, 0.7627], ["Nb", 0.7847, 0.7661, 0.6988], ["O", 0.1558, 0.7344, 0.7619], ["Nb", 0.0973, 0.1714, 0.8703], ["O", 0.4609, 0.8391, 0.7891], ["O", 0.8321, 0.672, 0.9638], ["O", 0.836, 0.1814, 0.6637], ["O", 0.5839, 0.697, 0.7172], ["O", 0.6853, 0.982, 0.8372], ["Nb", 0.5696, 0.8024, 0.8149], ["O", 0.8783, 0.5825, 0.8477], ["O", 0.2926, 0.9102, 0.8969], ["O", 0.8492, 0.945, 0.7171], ["O", 0.9918, 0.9707, 0.6644], ["O", 0.8773, 0.3212, 0.8379], ["O", 0.3436, 0.728, 0.729], ["O", 0.1651, 0.8294, 0.962], ["O", 0.3684, 0.5227, 0.7719], ["O", 0.0035, 0.969, 0.8841], ["O", 0.1482, 0.3257, 0.9041], ["O", 0.4248, 0.5083, 0.906], ["Nb", 0.3486, 0.8941, 0.7539], ["Nb", 0.7352, 0.1416, 0.8623], ["O", 0.3313, 0.1886, 0.9628], ["Zr", 0.243, 0.7596, 0.9284], ["O", 0.1497, 0.1563, 0.7137], ["Nb", 0.9509, 0.7828, 0.8636], ["Zr", 0.8992, 0.8222, 0.9331], ["O", 0.1597, 0.3206, 0.6614], ["O", 0.2277, 0.3776, 0.8486], ["O", 0.7153, 0.3029, 0.7232], ["O", 0.8867, 0.2139, 0.7213], ["Zr", 0.1548, 0.9764, 0.6916], ["O", 0.837, 0.1938, 0.961], ["Zr", 0.2224, 0.3588, 0.8014], ["Nb", 0.8475, 0.3309, 0.6893], ["O", 0.5867, 0.1772, 0.8464], ["Zr", 0.3203, 0.3169, 0.9315], ["O", 0.5066, 0.9761, 0.6653], ["Nb", 0.2942, 0.3357, 0.6911], ["Nb", 0.9774, 0.1011, 0.745], ["O", 0.3189, 0.247, 0.7914], ["Zr", 0.9443, 0.6372, 0.7449], ["O", 0.1456, 0.5943, 0.8508], ["Nb", 0.7113, 0.1544, 0.7489], ["O", 0.656, 0.821, 0.9633], ["O", 0.575, 0.4165, 0.8352], ["O", 0.3096, 0.1622, 0.6655], ["O", 0.0869, 0.8504, 0.8324], ["O", 0.0171, 0.5059, 0.9631], ["O", 0.2465, 0.4532, 0.7132], ["O", 0.6541, 0.2131, 0.7834], ["Zr", 0.008, 0.3633, 0.9326], ["O", 0.4488, 0.3828, 0.7244], ["O", 0.5521, 0.9851, 0.7328], ["O", 0.3486, 0.6721, 0.664], ["O", 0.9787, 0.7305, 0.9043], ["O", 0.1106, 0.49, 0.7935], ["O", 0.8221, 0.3085, 0.9095], ["O", 0.1723, 0.8415, 0.6634], ["O", 0.349, 0.0191, 0.7857], ["Zr", 0.7251, 0.5851, 0.8153], ["O", 0.7053, 0.7499, 0.9112], ["O", 0.3502, 0.687, 0.9615], ["O", 0.5998, 0.4461, 0.778], ["O", 0.2671, 0.1829, 0.8937], ["O", 0.1455, 0.5612, 0.9095], ["O", 0.7482, 0.6185, 0.7325], ["O", 0.9133, 0.1512, 0.8772], ["O", 0.0345, 0.9898, 0.7687], ["O", 0.4588, 0.466, 0.6648], ["Nb", 0.649, 0.2002, 0.9341], ["O", 0.9952, 0.9926, 0.9614], ["O", 0.5249, 0.0305, 0.9609], ["Zr", 0.2874, 0.5513, 0.8773], ["Zr", 0.5046, 0.2432, 0.8077], ["O", 0.8104, 0.6654, 0.6649], ["O", 0.9957, 0.5016, 0.7259], ["O", 0.4882, 0.509, 0.9611], ["Nb", 0.5378, 0.5365, 0.7491], ["Nb", 0.9923, 0.5092, 0.825], ["O", 0.4269, 0.7475, 0.9061], ["O", 0.8145, 0.07, 0.7699], ["O", 0.443, 0.671, 0.8425]]}, "definitions": "The barrier for holes is the channel's valence edge less the insulator's, and that for electrons is the insulator's conduction edge less the channel's. By our own rule, the glass's valence edge passes over one filled level for every 20 anions, which in oxides usually puts it 0.2 to 0.7 eV under the highest, and with nitrogen can put it further. Its conduction edge passes over up to as many empty levels that are spread over fewer than ten atoms.", "run_times": ["r²SCAN and HSE06 on the channel's crystal (8 atoms): 8 s on 16 vCPUs (Intel Xeon).", "melt, quench and vibrations of the glass with PET-MAD, 6 runs (104 atoms): 1,375 to 3,407 s each on 4 vCPUs (AMD EPYC).", "r²SCAN relaxation of the glass in the DFT code, 6 runs (104 atoms): 131 to 710 s each on 16 vCPUs (AMD EPYC, Intel Xeon).", "levels of the glass in the DFT code, once with HSE06 and twice with dielectric-dependent PBE0, 6 runs (104 atoms): 234 to 483 s each on 16 vCPUs (AMD EPYC, Intel Xeon).", "melt and quench of the insulator on the channel with PET-MAD, 10 runs (271 atoms): 832 to 1,560 s each on 16 vCPUs (AMD EPYC, Intel Xeon).", "r²SCAN relaxation of the stack in the DFT code, 10 runs (367 atoms): 268 to 632 s each on 16 vCPUs (AMD EPYC, Intel Xeon)."]}